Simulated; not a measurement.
{"formula": "As2P", "space_group": "Cm", "property": "electric field gradients and quadrupole couplings", "method": {"name": "r²SCAN+rVV10", "program": "dft", "known_error": "In our tests on 74 crystals, 83 quadrupole couplings of various elements lay typically 10% from the measured ones, and within 25% four times in five, though small ones can be far off."}, "notes": ["The gradients are for atoms at rest. Vzz is the tensor's principal value of largest size. A coupling is the size of eQVzz/h, for the isotope's tabulated quadrupole moment Q (Stone, IAEA, INDC(NDS)-0833, 2021). A site's number counts its element's sites in the structure's order."], "caution": "The crystal's structure or ground state is in some doubt; see the notes after the results.", "structure": {"cell": {"a": 11.093, "b": 3.514, "c": 8.303, "beta": 121.57}, "sites": [["As", "2a", 0, 0, 0], ["As", "2a", 0.1767, 0, 0.646], ["As", "2a", 0.3685, 0, 0.5766], ["As", "2a", 0.7871, 0, 0.3364], ["P", "2a", 0.5405, 0, 0.2168], ["P", "2a", 0.7522, 0, 0.869]], "relaxed_in": "r²SCAN+rVV10", "starting_structure": "a calculated one from the Alexandria database"}, "values": {"sites": {"As1": {"Vzz_1e21_V_per_m2": -12.4, "asymmetry": 0.12, "Vzz_axis": "at 54° to its shortest bond (to P)", "isotope": "75As", "quadrupole_coupling_size_MHz": 93.4, "highest_NQR_line_MHz": 46.8}, "As2": {"Vzz_1e21_V_per_m2": -14.5, "asymmetry": 0.02, "Vzz_axis": "at 65° to its shortest bond (to P)", "isotope": "75As", "quadrupole_coupling_size_MHz": 109, "highest_NQR_line_MHz": 54.6}, "As3": {"Vzz_1e21_V_per_m2": -11.5, "asymmetry": 0.25, "Vzz_axis": "at 64° to its shortest bond (to As)", "isotope": "75As", "quadrupole_coupling_size_MHz": 86.1, "highest_NQR_line_MHz": 43.5}, "As4": {"Vzz_1e21_V_per_m2": -12.3, "asymmetry": 0.34, "Vzz_axis": "at 57° to its shortest bond (to P)", "isotope": "75As", "quadrupole_coupling_size_MHz": 92.6, "highest_NQR_line_MHz": 47.2}, "P1": {"Vzz_1e21_V_per_m2": -5.68, "asymmetry": 0.19}, "P2": {"Vzz_1e21_V_per_m2": -7.06, "asymmetry": 0.03}}}, "ground_state": {"method": "r²SCAN+rVV10", "program": "dft", "energy_above_hull_meV_per_atom": 41, "magnetic_order": "none"}, "notes_on_the_results": {"notes": ["By Löwdin's projections, As1's p orbital along the axis of Vzz holds 1.20 electrons, and the two across it 0.96 each on average; As2's p orbital along the axis of Vzz holds 1.25 electrons, and the two across it 0.96 each on average; As4's p orbital along the axis of Vzz holds 1.23 electrons, and the two across it 0.96 each on average. These counts move charge from anions to cations, so they compare only between sites with like neighbours, and to about 0.03 electron. In our tests such counts followed large changes of a gradient, but not always those of about 10%.", "The remaining notes are on the crystal's structure and ground state.", "In r²SCAN+rVV10, a gap as narrow as this crystal's is often half the real one, or less."]}, "run_times": {"this_property": ["r²SCAN+rVV10 single point with electric field gradients (6 atoms, 288 k-points): 22 s on 4 vCPUs (AMD EPYC).", "r²SCAN+rVV10 single point (6 atoms, 288 k-points): 24 s on 4 vCPUs (AMD EPYC).", "Together these used 3.1 vCPU-minutes."]}}